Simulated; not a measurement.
{"material": "ZrO2 with Nd on 12.5% of the cation sites and compensating vacancies on 3.12% of the O sites, stress-free", "series": ["ZrO2 with 4 X on cation sites and 2 anion vacancies, in a cell of 32 formula units, stress-free: the element X changes", "Fluorite oxides with 4 Nd on cation sites and 2 anion vacancies, in a cell of 32 formula units, stress-free: the host changes", "ZrO2 with 2n Nd on cation sites and n anion vacancies, in a cell of 32 formula units, stress-free: the number n changes"], "method": "Plane-wave PAW DFT in our DFT code, with static nuclei, in a neutral periodic cell of 32 formula units, Zr28Nd4O62. Structures were searched with the learned potential PET-MAD, which also proposed the steps, and relaxed on r²SCAN+rVV10's forces at the k-point (¼, ¼, ¼). Values in r²SCAN, PBEsol and LDA are each relaxed again in that functional, on its own lattice, and HSE06's are single points on the r²SCAN+rVV10 structures. Energies, gaps and charges are taken on four k-points that include Γ, after a search for lower electronic states, which also tries spin in the main method, and in the others if the gap is narrow. A gap is between the last filled and the first empty level there, a defect's included. The smooth cutoff is centred at 570 eV, or 510 eV in HSE06. The cell's edges are free and its angles held, but for the monoclinic phase's own. The polar phase's long axis is a, its polar and spacer layers alternate along b, and its polar axis is c. Space groups are those of the pure oxides. Each phase was tested for a plateau by relaxing its atoms further, towards 0.001 eV/Å, and then its cell if they moved, and any fall of over 0.5 meV per formula unit was kept. The cations are in one fixed quasi-random arrangement. The 4f shell of Nd is held in the core. Coordinations are Hoppe's effective ones, with their weighted bond lengths. PET-MAD tried each compensating vacancy or guest anion on each site in turn, separately in each stress-free phase. With several such vacancies that reaches only a few of their arrangements, so a phase's lowest one may lie several to tens of meV per formula unit under the one that is given. The search for the tetragonal phase leans against forms in which Hf and Zr lose their eighth bond, and of two searches for a sevenfold phase, one that keeps it whole is preferred to one that half collapses. Two cells' levels are lined up by the mean electrostatic potential at their O atoms. There is no vibrational, surface or interface energy.", "known_errors": ["The checks against measurements give mean differences, for r²SCAN+rVV10 unless another method is named. Our marks were set beforehand. A value's is in brackets, and changes between compositions or stresses have to be within 50% of their size, with 80% going the right way.", "The polar phase's lattice constants, against measured ones of HfO2 with Ce, Y or Zr and of ZrO2: 0.6% off on 16 values (mark 1%). This met our marks.", "The HSE06 gap, against a film of Hf0.5Zr0.5O2: 6% too high on 1 value (mark 10%). This met our marks.", "The tetragonal phase's energy over the monoclinic's at 0 K, against the heats of that change in hot HfO2 and ZrO2: 28% too high on 2 values (mark 30%); the change is 98% off. This missed our marks.", "Whether the dopants with which one lab found a high remanent polarisation (Y, La, Sr, Ba, Nd, Sm and Er) favour polar over monoclinic HfO2, at 6.25%, more than those with a low one (Al, Ga, In, Mg, Co and Ni): 42 of 42 pairs go the right way. This met our marks. The order within either group wasn't tested.", "Which way HfO2's phases move with more Y, Sr, Ba, Mg or Ce, against experiment: 5 of 6 go the right way. This met our marks. The wrong one is Mg's.", "Other dopants weren't checked, nor the effects of vacancies or strain.", "VASP's r²SCAN+rVV10 differs by 6% on 23 energies (of 36 meV per formula unit on average).", "In undoped crystals, on 33 energies (of 47 meV per formula unit on average), the differences from the RPA are 6% for r²SCAN+rVV10, 33% for r²SCAN, 13% for PBEsol, 35% for LDA and 50% for HSE06.", "A doped cell's stress-free phases are searched twice, the second time harder. So a lower form may remain.", "Another quasi-random arrangement of the dopants changed 84 energies between phases by 24% on average, and 28 meV per formula unit at most."], "doubts": ["Some of these results are doubtful; see the notes after them."], "energy_over_the_polar_phase_meV_per_formula_unit": {"monoclinic (P2₁/c)": {"r²SCAN+rVV10": 3.9, "r²SCAN": -12.3, "PBEsol": -11.7, "HSE06": -24.1, "methods_agree_on_the_sign": "no among these, but the polar phase isn't kept in LDA"}, "antipolar orthorhombic (Pbca)": {"r²SCAN+rVV10": 4.0, "r²SCAN": 5.7, "PBEsol": 6.6, "HSE06": 8.6, "methods_agree_on_the_sign": "yes among these, but the polar phase isn't kept in LDA"}, "tetragonal (P4₂/nmc)": {"r²SCAN+rVV10": -29.4, "r²SCAN": -22.9, "PBEsol": -28.7, "HSE06": -22.8, "methods_agree_on_the_sign": "yes among these, but the polar phase isn't kept in LDA"}}, "lowest_of_these": {"r²SCAN+rVV10": "tetragonal", "r²SCAN": "tetragonal", "PBEsol": "tetragonal", "HSE06": "monoclinic or tetragonal (within 2 meV)"}, "r²SCAN+rVV10_over_the_polar_phase_in_two_other_quasi_random_arrangements_searched_once_meV_per_formula_unit": [{"monoclinic": 3.0, "antipolar": -21.0, "tetragonal": -55.2}, {"monoclinic": -3.8, "antipolar": -3.7, "tetragonal": -44.4}], "changes": {"from": "ZrO2, stress-free", "the monoclinic (P2₁/c) phase's energy over the polar phase's, in meV per formula unit": {"r²SCAN+rVV10": 38.1, "r²SCAN": 38.1, "PBEsol": 41.0, "HSE06": 38.6, "methods_agree_on_the_sign": "yes among these, but the polar phase isn't kept in LDA"}, "the antipolar orthorhombic (Pbca) phase's energy over the polar phase's, in meV per formula unit": {"r²SCAN+rVV10": 17.8, "r²SCAN": 15.7, "PBEsol": 17.8, "HSE06": 16.0, "methods_agree_on_the_sign": "yes among these, but the polar phase isn't kept in LDA"}, "the tetragonal (P4₂/nmc) phase's energy over the polar phase's, in meV per formula unit": {"r²SCAN+rVV10": -56.2, "r²SCAN": -53.3, "PBEsol": -54.7, "HSE06": -54.5, "methods_agree_on_the_sign": "yes among these, but the polar phase isn't kept in LDA"}, "the polar phase's gap, in eV": {"r²SCAN+rVV10": -0.31, "r²SCAN": -0.26, "PBEsol": -0.26, "HSE06": -0.32, "methods_agree_on_the_sign": "yes among these, but the polar phase isn't kept in LDA"}, "the polar phase's last filled and first empty levels, in eV": {"HSE06": [0.06, -0.25]}}, "phases": {"polar orthorhombic (Pca2₁)": {"search": "PET-MAD relaxed 275 starts, of which 188 kept this phase, and r²SCAN+rVV10 refined 18.", "r²SCAN+rVV10": {"a_b_c_A": [5.257, 5.133, 5.175], "volume_per_cation_site_A3": 34.91, "by_element": {"Nd": {"coordination": 7.3, "bond_A": 2.389, "bader_charge_e": 2.21}, "Zr": {"coordination": 6.5, "bond_A": 2.145, "bader_charge_e": 2.68}, "O": {"coordination": 3.3, "bond_A": 2.161, "bader_charge_e": -1.35}}, "mean_anion_shifts_from_fluorite_A": {"tetragonal_along_a": 0.257, "polar_along_c": 0.174, "antipolar_along_c": 0.159}, "rms_shift_from_the_pure_phase_A": 0.3}, "r²SCAN": {"a_b_c_A": [5.277, 5.142, 5.188]}, "PBEsol": {"a_b_c_A": [5.239, 5.12, 5.161]}, "gap_eV": {"r²SCAN+rVV10": 4.09, "r²SCAN": 4.14, "PBEsol": 3.61, "HSE06": 5.2}, "lowest_sites_found": [{"what": "anion vacancy", "bonded_sites": ["Zr", "Zr", "Zr"], "nearest_dopant_A": 3.5, "nearest_vacancy_A": 4.8}, {"what": "anion vacancy", "bonded_sites": ["Zr", "Zr", "Zr"], "nearest_dopant_A": 3.7, "nearest_vacancy_A": 4.8}]}, "monoclinic (P2₁/c)": {"search": "PET-MAD relaxed 203 starts, of which 157 kept this phase, and r²SCAN+rVV10 refined 18.", "r²SCAN+rVV10": {"a_b_c_A": [5.343, 5.196, 5.264], "angles_deg": [90.0, 90.0, 98.5], "volume_per_cation_site_A3": 36.14, "by_element": {"Nd": {"coordination": 6.7, "bond_A": 2.36, "bader_charge_e": 2.21}, "Zr": {"coordination": 6.5, "bond_A": 2.138, "bader_charge_e": 2.67}, "O": {"coordination": 3.3, "bond_A": 2.152, "bader_charge_e": -1.35}}}, "r²SCAN": {"a_b_c_A": [5.372, 5.216, 5.268], "angles_deg": [90.0, 90.0, 98.7]}, "PBEsol": {"a_b_c_A": [5.338, 5.192, 5.25], "angles_deg": [90.0, 90.0, 98.9]}, "LDA": {"a_b_c_A": [5.284, 5.151, 5.215], "angles_deg": [90.0, 90.0, 98.8]}, "gap_eV": {"r²SCAN+rVV10": 4.03, "r²SCAN": 4.06, "PBEsol": 3.56, "LDA": 3.54, "HSE06": 5.11}, "last_filled_and_first_empty_levels'_shifts_from_the_polar_phase_eV": {"HSE06": [-0.11, -0.21]}, "lowest_sites_found": [{"what": "anion vacancy", "bonded_sites": ["Nd", "Zr", "Zr"], "nearest_dopant_A": 2.1, "nearest_vacancy_A": 5.5}, {"what": "anion vacancy", "bonded_sites": ["Zr", "Zr", "Zr"], "nearest_dopant_A": 3.6, "nearest_vacancy_A": 5.5}]}, "antipolar orthorhombic (Pbca)": {"search": "PET-MAD relaxed 171 starts, of which 169 kept this phase, and r²SCAN+rVV10 refined 17.", "r²SCAN+rVV10": {"a_b_c_A": [5.256, 5.121, 5.172], "volume_per_cation_site_A3": 34.8, "by_element": {"Nd": {"coordination": 7.1, "bond_A": 2.383, "bader_charge_e": 2.21}, "Zr": {"coordination": 6.5, "bond_A": 2.143, "bader_charge_e": 2.68}, "O": {"coordination": 3.3, "bond_A": 2.158, "bader_charge_e": -1.35}}}, "r²SCAN": {"a_b_c_A": [5.272, 5.133, 5.185]}, "PBEsol": {"a_b_c_A": [5.237, 5.112, 5.158]}, "gap_eV": {"r²SCAN+rVV10": 4.1, "r²SCAN": 4.12, "PBEsol": 3.63, "HSE06": 5.21}, "last_filled_and_first_empty_levels'_shifts_from_the_polar_phase_eV": {"HSE06": [-0.08, -0.07]}, "lowest_sites_found": [{"what": "anion vacancy", "bonded_sites": ["Zr", "Zr", "Zr"], "nearest_dopant_A": 4.3, "nearest_vacancy_A": 2.9}, {"what": "anion vacancy", "bonded_sites": ["Zr", "Zr", "Zr", "Zr"], "nearest_dopant_A": 4.5, "nearest_vacancy_A": 2.9}]}, "tetragonal (P4₂/nmc)": {"search": "PET-MAD relaxed 187 starts, of which 175 kept this phase, and r²SCAN+rVV10 refined 16.", "r²SCAN+rVV10": {"a_b_c_A": [5.189, 5.15, 5.147], "volume_per_cation_site_A3": 34.38, "by_element": {"Nd": {"coordination": 7.7, "bond_A": 2.4, "bader_charge_e": 2.22}, "Zr": {"coordination": 6.8, "bond_A": 2.16, "bader_charge_e": 2.69}, "O": {"coordination": 3.5, "bond_A": 2.178, "bader_charge_e": -1.36}}, "rms_shift_from_the_pure_phase_A": 0.25, "share_of_Hf_and_Zr_with_eight_bonds_of_those_that_vacancies_allow": 0.81}, "r²SCAN": {"a_b_c_A": [5.21, 5.161, 5.158]}, "PBEsol": {"a_b_c_A": [5.167, 5.136, 5.133]}, "LDA": {"a_b_c_A": [5.116, 5.096, 5.092]}, "gap_eV": {"r²SCAN+rVV10": 4.35, "r²SCAN": 4.36, "PBEsol": 3.84, "LDA": 3.86, "HSE06": 5.48}, "last_filled_and_first_empty_levels'_shifts_from_the_polar_phase_eV": {"HSE06": [-0.1, 0.18]}, "lowest_sites_found": [{"what": "anion vacancy", "bonded_sites": ["Zr", "Zr", "Zr", "Zr"], "nearest_dopant_A": 4.1, "nearest_vacancy_A": 6.1}, {"what": "anion vacancy", "bonded_sites": ["Zr", "Zr", "Zr", "Zr"], "nearest_dopant_A": 4.1, "nearest_vacancy_A": 6.1}]}, "non-polar orthorhombic (Pbcn)": {"search": "PET-MAD relaxed 387 starts, of which 0 kept this phase, and r²SCAN+rVV10 refined 2.", "not_found": "In r²SCAN+rVV10 it relaxed to a structure nearer to the tetragonal phase. It ended 0.23 Å rms from the pure tetragonal phase, with 2 atoms over 0.7 Å from its sites, and 15% of the way to the polar phase. That end lies at -22.4 meV per formula unit from the polar phase."}}, "r²SCAN+rVV10_structure_of_the_polar_phase": {"cell_A": [[10.514, 0.0, 0.0], [0.0, 10.265, 0.0], [0.0, 0.0, 10.35]], "fractional_positions": {"Nd": "0.9994 0.9940 0.9994; 0.2474 0.5079 0.2646; 0.4980 0.5021 0.5088; 0.4995 0.7572 0.7500", "Zr": "0.0172 0.0082 0.4890; 0.9871 0.2424 0.2468; 0.9875 0.2414 0.7530; 0.0158 0.5034 0.0082; 0.0065 0.5055 0.5118; 0.9847 0.7377 0.2537; 0.0061 0.7382 0.7603; 0.2354 0.0060 0.2442; 0.2347 0.0056 0.7448; 0.2620 0.2382 0.9950; 0.2659 0.2388 0.4966; 0.2390 0.5038 0.7533; 0.2670 0.7357 0.0029; 0.2418 0.7506 0.5183; 0.5080 0.0086 0.9915; 0.5269 0.0230 0.5051; 0.4807 0.2384 0.2380; 0.4881 0.2474 0.7505; 0.5145 0.5026 0.9982; 0.5005 0.7487 0.2390; 0.7329 0.0091 0.2394; 0.7418 0.0148 0.7603; 0.7629 0.2514 0.0060; 0.7707 0.2448 0.4935; 0.7355 0.5054 0.2500; 0.7441 0.5087 0.7514; 0.7565 0.7398 0.9915; 0.7420 0.7405 0.4850", "O": "0.1351 0.1410 0.1232; 0.1200 0.1472 0.3721; 0.1385 0.1326 0.6198; 0.1181 0.1370 0.8636; 0.0699 0.4021 0.1731; 0.1750 0.4099 0.4547; 0.0689 0.4056 0.6865; 0.1814 0.4009 0.9263; 0.1304 0.6517 0.1277; 0.0987 0.6474 0.3919; 0.1314 0.6321 0.6352; 0.1169 0.6296 0.8826; 0.0756 0.8990 0.1869; 0.1782 0.9085 0.4138; 0.0845 0.8829 0.6405; 0.1573 0.8718 0.8823; 0.3841 0.1014 0.1186; 0.3751 0.0868 0.3732; 0.3952 0.1262 0.6181; 0.3609 0.1086 0.8649; 0.3294 0.3345 0.1542; 0.4075 0.3380 0.3934; 0.3308 0.3536 0.6619; 0.4321 0.3405 0.9189; 0.3992 0.6157 0.1253; 0.3686 0.6811 0.3851; 0.3627 0.6222 0.6367; 0.3648 0.6030 0.8866; 0.3306 0.8486 0.1721; 0.3544 0.8859 0.6224; 0.4005 0.8618 0.9198; 0.6320 0.1397 0.1217; 0.6216 0.1373 0.3732; 0.6379 0.1455 0.6239; 0.6136 0.1354 0.8705; 0.5737 0.4015 0.1671; 0.6812 0.3925 0.4127; 0.5821 0.4048 0.6921; 0.6847 0.4060 0.9244; 0.6409 0.6419 0.1238; 0.6158 0.6369 0.3664; 0.6489 0.6333 0.6225; 0.6230 0.6307 0.8808; 0.5842 0.8987 0.1393; 0.6214 0.8817 0.3783; 0.6504 0.8935 0.6217; 0.6508 0.8911 0.8930; 0.8745 0.1178 0.1335; 0.8655 0.1056 0.3753; 0.8913 0.0956 0.6304; 0.8553 0.1288 0.8758; 0.8256 0.3508 0.1697; 0.9342 0.3421 0.4202; 0.8303 0.3536 0.6592; 0.9309 0.3488 0.9210; 0.8841 0.6117 0.1295; 0.8574 0.6047 0.3801; 0.8862 0.6395 0.6303; 0.8726 0.6149 0.8828; 0.8327 0.8593 0.1371; 0.8989 0.8545 0.4174; 0.8804 0.8692 0.8383"}}, "notes_on_the_results": {"doubts": ["The cell that is listed as the polar phase is strongly distorted, and lies 41% of the way to the tetragonal phase. The other energies count from it.", "In LDA, the polar phase relaxed to a structure nearer to the cubic phase. It ended 0.22 Å rms from the pure cubic phase, with 0 atoms over 0.7 Å from its sites, and 14% of the way to the polar phase.", "In LDA, the antipolar phase distorted past our own limits for counting it as that phase. It ended 0.37 Å rms from the pure antipolar phase, with 6 atoms over 0.7 Å from its sites, and 38% of the way to the cubic phase."]}, "run_times": ["one phase's search with PET-MAD, and its r²SCAN+rVV10 relaxations in our DFT code, 20 runs (94 atoms): 663 to 5,402 s each on 8 vCPUs (AMD EPYC).", "tighter r²SCAN+rVV10 relaxations of the phases in our DFT code, 12 runs (94 atoms): 65 to 258 s each on 8 vCPUs (AMD EPYC, Intel Xeon).", "r²SCAN+rVV10 single points in our DFT code, with a search for lower electronic states and Bader charges (94 atoms): 452 s on 16 vCPUs (AMD EPYC).", "the phases, bands and saddle relaxed again in r²SCAN, in our DFT code, with steps from PET-MAD (94 atoms): 250 s on 8 vCPUs (AMD EPYC).", "tighter r²SCAN relaxations of the phases in our DFT code (94 atoms): 378 s on 8 vCPUs (Intel Xeon).", "r²SCAN single points in our DFT code, with a search for lower electronic states (94 atoms): 140 s on 16 vCPUs (AMD EPYC).", "the phases, bands and saddle relaxed again in PBEsol, in our DFT code, with steps from PET-MAD (94 atoms): 283 s on 8 vCPUs (AMD EPYC).", "tighter PBEsol relaxations of the phases in our DFT code (94 atoms): 122 s on 8 vCPUs (AMD EPYC).", "PBEsol single points in our DFT code, with a search for lower electronic states (94 atoms): 83 s on 16 vCPUs (AMD EPYC).", "the phases, bands and saddle relaxed again in LDA, in our DFT code, with steps from PET-MAD (94 atoms): 281 s on 8 vCPUs (AMD EPYC).", "tighter LDA relaxations of the phases in our DFT code (94 atoms): 141 s on 8 vCPUs (Intel Xeon).", "LDA single points in our DFT code, with a search for lower electronic states (94 atoms): 33 s on 16 vCPUs (AMD EPYC).", "HSE06 single points in our DFT code, with a search for lower electronic states (94 atoms): 37 s on one H200.", "r²SCAN+rVV10 single points in our DFT code, with a search for lower electronic states, 2 runs (94 atoms): 97 to 166 s each on 16 vCPUs (AMD EPYC, Intel Xeon)."]}